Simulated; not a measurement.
{"formula": "Co(C10H8N2)(C2O4)", "space_group": "C2", "property": "orbital make-up of the electronic states", "method": {"name": "r²SCAN+rVV10, with Löwdin's projections of the states", "program": "our DFT code", "known_error": "In our tests on 61 crystals, our DFT code and VASP agreed within 0.05 eV on a centre and 1 point on a share nine times in ten, but another choice of orbitals often changes a share by 10 to 60% of itself, and typically moves a centre by 0.1 eV, or by 0.3 for an early metal's d and 0.7 for a metal's p."}, "notes": ["Our DFT code projects the states on free atoms' orbitals, made orthogonal by Löwdin's method, and our own script averages over energy, so counts and shares are approximate.", "The remaining notes are on the crystal's structure and ground state.", "Without a U, the gap in r²SCAN+rVV10 of a compound with moments on an open d shell can be several times too narrow.", "r²SCAN+rVV10 can choose the wrong magnetic order, or give one to a crystal that really has none."], "structure": {"cell": {"a": 15.517, "b": 5.387, "c": 10.79, "beta": 133.45}, "sites": [["N", "4c", 0.1863, 0, 0.187], ["H", "4c", 0.0835, 0.601, 0.7768], ["H", "4c", 0.0866, 0.4012, 0.3928], ["H", "4c", 0.1934, 0.9078, 0.3791], ["H", "4c", 0.1966, 0.093, 0.0122], ["Co", "2a", 0, 0.9991, 0], ["C", "4c", 0.001, 0.499, 0.0728], ["C", "4c", 0.0653, 0.5009, 0.5652], ["C", "4c", 0.1287, 0.554, 0.7361], ["C", "4c", 0.1305, 0.4478, 0.5225], ["C", "4c", 0.2468, 0.9497, 0.3509], ["C", "4c", 0.2485, 0.0512, 0.1456], ["O", "4c", 0.0021, 0.2917, 0.127], ["O", "4c", 0.0023, 0.7065, 0.1271]], "relaxed_in": "r²SCAN+rVV10", "starting_structure": "a measured one from the Crystallography Open Database"}, "values": {"filled_shells": null, "shares_of_the_band_edges_percent": null}, "ground_state": {"method": "r²SCAN+rVV10", "program": "our DFT code", "energy_above_hull_meV_per_atom": 207, "magnetic_order": "antiferromagnetic"}, "notes_on_the_results": {"notes": ["A run for this analysis departs from the ground state's: the gap between the same k-points is 1.25 eV in place of 1.45. So one of the two isn't converged, or they are in different states. For that reason its figures, which follow, don't count as the crystal's values. Filled states per atom, of the shells that this analysis covers, with their centre, and in brackets their mean energies around the 10% and the 90% mark: N 2p, 3.4 electrons at −5.42 eV (−9.52 to −2.60); H 1s, 0.7 electrons at −6.97 eV (−10.35 to −4.32); Co 3d, 7.2 electrons at −2.07 eV (−5.16 to −0.18); C 2p, 2.4 electrons at −6.03 eV (−9.68 to −2.62); O 2p, 4.6 electrons at −5.12 eV (−8.79 to −2.32). Energies are from the valence-band top, and states are counted down to −12 eV. A shell may have gaps between its marks, and a little weight in a distant band can pull either one far out.", "A run for this analysis departs from the ground state's: the gap between the same k-points is 1.25 eV in place of 1.45. So one of the two isn't converged, or they are in different states. For that reason its figures, which follow, don't count as the crystal's values. States within 0.3 eV of the valence-band top: 78% Co 3d, 8% O 2p, 6% N 2p, 5% C 2p, 1% H 1s and 3% in other orbitals. The highest filled state itself is 85% Co 3d, 8% O 2p and 6% C 2p. States within 0.3 eV of the conduction-band bottom: 67% Co 3d, 20% C 2p, 8% N 2p and 2% O 2p. The lowest empty state itself is 93% Co 3d, 4% O 2p and 1% C 2p. The analysis covers only N 2p, H 1s, Co 3d, C 2p and O 2p, so any other shell, such as the s of Co, counts among the other orbitals, however large its part.", "The remaining notes are on the crystal's structure and ground state.", "The crystal's structure is within 0.1 Å of space group I222.", "The crystal's relaxation began in space group Imm2 with 27 atoms in the primitive cell, and didn't keep that symmetry."]}, "run_times": {"this_property": ["Our DFT code, r²SCAN+rVV10 single point with density of states, 2 runs (54 atoms, 484-point k-mesh for the density of states, spin-polarised): 16 min (75 k-points) and 20 min (147 k-points) on 16 vCPUs (AMD EPYC)."]}}